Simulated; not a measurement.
{"formula": "InI", "space_group": "Cmcm", "property": "the gap's shift by zero-point motion and by warming, and its slope", "method": {"name": "the gap with temperature, starting from the crystal as relaxed in r²SCAN+rVV10", "program": "VASP 6.6.1; our DFT code; the learned potential PET-OMAD", "settings": {"functional": "r2SCAN"}, "run_in": "r²SCAN", "in_general": "Second-order perturbation theory (Allen, Heine and Cardona, non-adiabatic) shifts the ground state's band edges by PBEsol's or r²SCAN's harmonic phonons, corrected for long polar waves. Thermal expansion comes from a learned potential, which relaxes the crystal itself, and its effect from the ground state's method. Anharmonicity, spin–orbit coupling and excitons are omitted. PBE's zero-point shifts mostly lie within 25% of measured ones (Miglio and others, 2020), and slopes are usually too gentle. A run that names no functional takes r²SCAN where the tool allows that for the crystal, and otherwise PBEsol. In our tests on 15 crystals, r²SCAN's zero-point shifts were 40% over measured ones at the median. PBEsol's shifts are ABINIT's or Quantum ESPRESSO 7.5's, with our own pseudopotentials. r²SCAN's are VASP's, from displaced supercells. Our scripts join the sums and work out α, the expansion, supercells' force constants and, outside ABINIT, the longest waves."}, "structure": {"cell": {"a": 4.831, "b": 12.653, "c": 4.711}, "sites": [["In", "4c", 0, 0.0995, 0.25], ["I", "4c", 0, 0.353, 0.25]], "relaxed_in": "r²SCAN+rVV10", "starting_structure": "a measured one from the Crystallography Open Database"}, "values": {"zero-point_shift_of_the_gap_with_r²SCAN's_phonons_in_meV": null, "shift_of_the_gap_at_300_K_from_the_static_crystal's_with_r²SCAN's_phonons_in_meV": null, "change_of_the_gap_with_temperature_near_300_K_with_r²SCAN's_phonons_in_meV/K": null, "change_of_the_gap_with_temperature_near_300_K_at_a_fixed_lattice_with_r²SCAN's_phonons_in_meV/K": -0.342, "zero-point_shift_of_the_gap_at_a_fixed_lattice_with_r²SCAN's_phonons_in_meV": -59, "shift_of_the_gap_at_300_K_at_a_fixed_lattice_with_r²SCAN's_phonons_in_meV": -143, "band_gap_at_300_K_with_r²SCAN's_phonons_in_eV": null, "Fröhlich_coupling_α_of_the_more_strongly_coupled_carrier_with_r²SCAN's_phonons": 1.4}, "notes_on_the_results": {"notes": ["The gap with temperature, by the non-adiabatic theory of Allen, Heine and Cardona in VASP, with r²SCAN's electrons and harmonic phonons in the ground state's own cell. Between the ground state's band edges this calculation has a gap of 1.26 eV.", "At a fixed lattice, zero-point motion moves the valence edge (at a point near k = (0.42, 1, 0)) by +33 meV and the conduction edge (at a point near k = (0, 1, 0.32)) by −26, and so the gap by −59. At 300 K these are +98, −45 and −143 meV.", "For comparison, the long-range field of polar phonons alone would bind a hole by 19 meV (α = 1.4, with ⟨√m⟩² = 0.26 electron masses), and an electron by 18 meV (α = 1.4, with ⟨√m⟩² = 0.25 electron masses). That is Fröhlich's αħω, with ε∞ = 9.1, ε₀ = 45.3 and a mean polar phonon of 13 meV. The Born charges and ε∞ are by perturbation theory in our DFT code, with r²SCAN.", "The phonons' mean energy is 7 meV. The atoms' root mean square displacements along one axis at 0 and 300 K are, in pm: In 5.9 and 20.8; I 5.0 and 15.6.", "The thermal expansion is left out, since in the learned potential PET-OMAD, which relaxes the structure in place of DFT, some modes change so steeply with strain that the approximation fails by 300 K, as it does near a soft mode or in a very anharmonic crystal. Taken at face value it gives a mean linear coefficient of 77.0 × 10⁻⁶/K.", "Without the expansion there are no totals. At a fixed lattice, the gap changes by −0.342 meV/K near 300 K.", "The phonons were calculated in one supercell, of 64 atoms and with one wave vector for its electrons, and interpolated to a mesh of 20×20×20, with a correction for longer polar waves. Halving that mesh moves the shifts at 0 and 300 K by 19 and 6 meV, and the slope by 0.05 meV/K. The sum's broadening, of 20 meV, makes the polar phonons' part of the slope a tenth or two too steep. The valence edge's shift was taken 0.02 Å⁻¹ from it, at the nearest point that the sums' meshes hold, which makes it less sure. The conduction edge's shift was taken 0.02 Å⁻¹ from it, at the nearest point that the sums' meshes hold, which makes it less sure. A few long sound waves come out imaginary or next to zero from the interpolation, and the imaginary ones are left out. In moves so far that anharmonicity, which is left out, probably matters at 300 K. Spin–orbit coupling is left out, which with I can change an edge and its shift."]}, "run_times": {"this_calculation": ["Our DFT code, r²SCAN single point (4 atoms, 160 k-points): 5 s on 4 vCPUs (Intel Xeon).", "Our DFT code, r²SCAN DFPT permittivity and Born charges with their ground state (4 atoms, 160 k-points, 1,008-point non-uniform k-mesh for the field's response in a reduced basis): 8.4 min on 4 vCPUs (Intel Xeon).", "The learned potential PET-OMAD, relaxation, and quasi-harmonic phonons in supercells (4-atom unit cell): 65 s on 4 vCPUs (Intel Xeon).", "Our DFT code, r²SCAN+rVV10 single point with band energies, 2 runs (4 atoms, 75 k-points, bands at 1 k-point): 4 s each on 4 vCPUs (AMD EPYC)."]}}